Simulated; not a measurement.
{"material": "amorphous SiO₂/largely crystalline HfO₂ with an oxide layer of 50% Lu and 50% Nb", "family": "dipole layers between amorphous silica and largely crystalline hafnia", "design": {"dopant": "Nb", "codopant": "Lu", "share": 50}, "added_cations_1e14_per_cm2": {"Lu": 3.63, "Nb": 3.63}, "method": "Learned potentials made this structure. NEP89 quenched the two films, and PET-MAD relaxed them, and then, with every mass set to 25 u, melted the middle of the stack at 5000 K, held it at 3200 K for 4.5 ps, cooled it to 1400 K in 9 ps and then to 100 K, and relaxed it. r²SCAN at 500 eV (PAW, Γ point, dipole correction) then relaxed it for up to 12 steps, towards 0.12 eV/Å. Atoms tagged 0 stayed where the potentials put them, and those tagged 2 moved as one body. The undoped stacks' and crystalline oxides' values were calculated beforehand in the DFT code, with the same PAW files. A threshold shift is the vacuum step of a blank, which is the same stack with a layer of HfO₂, less this stack's.", "check_against_measurements": "This method missed its check: for six elements, differences between mean shifts were 0.32 V off, where 0.25 was allowed and predicting no change gives 0.44. That supports a large change's direction, and not its size. The other quantities are unchecked. No measured shift was compared for Lu. No measured shift was compared for Nb.", "limits": "There is no silicon channel, gate metal or fixed charge, and the layer was put at the interface by hand. The potentials have no explicit long-range electrostatics. PET-MAD's energies favour large dipoles more than r²SCAN's do, so it probably exaggerates differences between layers. The slab's free faces can set its gap. The melt's height is fixed by an assumed volume for each oxide, which the added thickness mostly repeats.", "note": "This is one small glass. Its step scatters from glass to glass by 0.6 to 1.2 V, depending on the layer, so only the mean of many is a prediction. A state's shares are as the DFT code divides it among the atoms, and another division would give other shares.", "zero_of_the_shifts": "The blank only adds HfO₂ to HfO₂, which should shift nothing, yet its vacuum step lies 0.26 ± 0.05 V from that of the stack with no layer, for an unknown cause. So the zero of these shifts is unsure by about that much, and those from the blank were mostly more negative than the measured ones.", "threshold_shift_of_all_cells_V": {"mean": 0.104, "standard_error": 0.074, "cells": 128, "mean_from_the_stack_with_no_layer": 0.369}, "r2SCAN": {"vacuum_step_hafnia_less_silica_eV": -2.563, "slab_gap_eV": 2.979, "highest_filled_state_shares": {"Si": 0.03, "O": 0.92, "Hf": 0.0, "Nb": 0.0, "Lu": 0.05}, "lowest_empty_state_shares": {"Si": 0.01, "O": 0.31, "Hf": 0.03, "Nb": 0.66, "Lu": 0.0}, "threshold_shift_V": 1.145, "largest_force_left_eV_per_angstrom": 0.102, "dopants": {"Lu": {"effective_coordination_number": 4.39, "oxygen_bond_angstrom": 2.142, "share_of_its_oxygens_on_Si": 0.67, "share_of_its_oxygens_on_Hf": 0.11}, "Nb": {"effective_coordination_number": 4.37, "oxygen_bond_angstrom": 1.898, "share_of_its_oxygens_on_Si": 0.31, "share_of_its_oxygens_on_Hf": 0.38}}, "Si_O_Si_bridges": 39, "oxygens_on_one_Si": 19, "O_O_bonds": 0}, "structure_from_the_learned_potentials": {"cell_angstrom": [10.5, 10.5, 30.0], "elements": "Si O O Si Si Si Si O O Si Si O Si O O O O O O Si O O Si O O O O Si O Si O Si O O O O O O Si O O O Si O Si O Si Si O Si O Si Si O O Si O O O O O O O Si O Si O O O O O O O O O Hf Hf Hf O O O Hf O Hf O Hf O Hf Hf Hf O O O Hf O O Hf Hf O O Hf Hf O O O Hf O O Hf O O Hf O O O O O Hf Hf O O Hf O O Hf O O Hf Hf O O O O O O O O O O O Hf O O O O Nb Lu Nb O O O Nb O O O Nb O O O Lu Lu O O O O Lu O O", "tags": "000110000011010101110110011001011111011101001111100011011110010010101010121212222212222122112112112121211122111211212122112212222111211211211122111111111111111111111111", "positions_angstrom": [[0.76, 0.581, 6.189], [4.452, 4.374, 8.355], [8.65, 3.185, 7.078], [3.207, 2.11, 11.284], [0.129, 5.807, 10.001], [4.683, 7.5, 6.888], [5.706, 1.906, 6.281], [0.191, 9.733, 6.896], [2.17, 0.05, 5.536], [8.631, 1.666, 6.489], [7.214, 7.41, 11.09], [3.369, 5.836, 10.053], [9.533, 9.768, 8.038], [8.503, 2.493, 16.287], [4.379, 6.017, 6.275], [0.781, 5.043, 11.216], [1.183, 1.844, 7.114], [0.047, 9.471, 11.981], [8.08, 8.828, 11.072], [8.754, 3.518, 17.512], [5.341, 3.475, 6.017], [5.449, 9.935, 9.644], [8.418, 6.495, 17.493], [3.704, 10.429, 7.791], [3.813, 7.754, 8.244], [3.228, 8.458, 10.525], [9.852, 7.159, 10.534], [9.352, 4.511, 7.682], [2.787, 3.875, 6.378], [0.46, 4.216, 15.44], [4.206, 8.718, 5.898], [5.354, 0.88, 12.86], [10.137, 9.729, 9.533], [10.177, 4.365, 16.886], [9.772, 3.113, 18.816], [5.628, 7.794, 11.271], [7.197, 1.58, 5.738], [7.651, 6.509, 12.319], [3.33, 4.304, 9.534], [7.385, 2.965, 18.583], [8.646, 0.603, 7.731], [4.788, 9.911, 12.274], [1.56, 3.396, 7.325], [2.054, 3.38, 8.871], [2.849, 7.227, 9.461], [1.667, 2.047, 11.634], [9.683, 8.79, 10.788], [0.613, 9.028, 13.437], [2.16, 8.713, 13.412], [7.62, 7.162, 8.037], [9.89, 1.242, 5.496], [4.726, 0.668, 8.821], [4.74, 9.053, 10.824], [4.053, 1.77, 12.628], [8.622, 8.436, 8.034], [7.814, 2.415, 12.81], [7.224, 6.803, 9.561], [3.786, 1.257, 10.001], [3.736, 3.589, 10.895], [9.582, 4.357, 9.278], [0.354, 4.46, 7.046], [7.174, 3.383, 13.918], [4.675, 0.869, 5.562], [4.265, 4.461, 6.73], [8.427, 10.32, 15.965], [3.661, 10.243, 6.166], [1.295, 6.731, 9.105], [8.454, 5.859, 7.453], [1.931, 4.738, 15.941], [5.608, 1.663, 7.898], [5.237, 4.696, 16.888], [6.298, 7.531, 7.15], [2.244, 4.91, 20.618], [6.508, 1.46, 24.502], [7.463, 8.413, 20.664], [5.07, 1.458, 22.976], [6.009, 1.365, 19.032], [10.325, 4.954, 22.972], [6.182, 10.207, 22.689], [8.953, 4.952, 24.44], [3.656, 6.714, 22.497], [10.32, 1.458, 22.973], [9.719, 6.629, 18.578], [5.067, 8.46, 22.982], [3.654, 10.212, 22.494], [7.655, 10.207, 24.074], [8.914, 3.198, 22.489], [3.374, 6.669, 20.375], [7.658, 6.706, 24.074], [7.658, 3.203, 24.072], [4.772, 4.944, 20.775], [8.762, 1.328, 13.736], [3.697, 8.464, 24.454], [0.811, 4.892, 19.134], [7.252, 10.186, 18.895], [8.908, 6.708, 22.49], [3.396, 10.206, 20.401], [8.585, 10.187, 20.402], [1.256, 8.459, 24.501], [10.03, 4.982, 20.743], [2.405, 6.708, 24.079], [8.505, 3.127, 20.462], [6.191, 3.206, 22.681], [10.008, 1.529, 20.794], [10.111, 7.947, 13.979], [3.378, 3.16, 20.38], [0.942, 3.206, 22.681], [6.514, 4.954, 24.502], [0.743, 1.399, 19.074], [7.432, 1.454, 20.653], [1.834, 6.605, 18.854], [2.407, 3.206, 24.075], [7.458, 4.945, 20.346], [2.237, 8.492, 20.472], [0.934, 6.708, 22.688], [4.736, 8.447, 20.838], [0.932, 10.209, 22.688], [8.568, 6.725, 20.437], [2.403, 10.209, 24.078], [8.949, 8.458, 24.445], [8.436, 7.086, 16.066], [5.965, 8.54, 19.122], [3.698, 1.459, 24.45], [3.663, 3.205, 22.493], [5.893, 4.916, 18.917], [6.183, 6.709, 22.691], [1.261, 4.956, 24.501], [10.319, 8.459, 22.974], [5.074, 4.956, 22.978], [10.045, 10.144, 19.033], [4.799, 3.163, 18.943], [10.035, 8.255, 20.755], [8.904, 10.209, 22.487], [4.768, 6.678, 18.906], [4.74, 1.444, 20.834], [6.509, 8.457, 24.504], [2.206, 1.374, 20.507], [2.03, 10.202, 18.518], [1.256, 1.462, 24.503], [7.301, 6.958, 18.62], [0.784, 8.423, 19.063], [1.865, 3.193, 18.823], [3.702, 4.957, 24.446], [8.948, 1.453, 24.447], [8.875, 3.064, 11.85], [3.8, 5.054, 15.669], [6.035, 2.838, 15.55], [9.657, 1.138, 15.312], [0.411, 2.706, 14.799], [6.199, 8.923, 14.48], [0.566, 1.117, 16.942], [1.678, 10.002, 16.465], [5.65, 0.899, 14.472], [5.964, 1.173, 16.961], [6.68, 1.436, 12.12], [6.526, 9.992, 15.902], [0.552, 10.282, 14.702], [10.327, 5.011, 14.196], [4.037, 6.616, 14.805], [0.314, 3.428, 12.387], [4.077, 8.572, 14.076], [0.923, 8.443, 16.96], [4.708, 10.215, 18.94], [7.882, 4.933, 17.475], [5.914, 8.75, 17.091], [8.785, 6.48, 14.044], [3.33, 9.784, 15.759], [4.28, 3.71, 14.621]]}, "structure_after_r2SCAN": {"cell_angstrom": [10.5, 10.5, 30.0], "elements": "Si O O Si Si Si Si O O Si Si O Si O O O O O O Si O O Si O O O O Si O Si O Si O O O O O O Si O O O Si O Si O Si Si O Si O Si Si O O Si O O O O O O O Si O Si O O O O O O O O O Hf Hf Hf O O O Hf O Hf O Hf O Hf Hf Hf O O O Hf O O Hf Hf O O Hf Hf O O O Hf O O Hf O O Hf O O O O O Hf Hf O O Hf O O Hf O O Hf Hf O O O O O O O O O O O Hf O O O O Nb Lu Nb O O O Nb O O O Nb O O O Lu Lu O O O O Lu O O", "tags": "000110000011010101110110011001011111011101001111100011011110010010101010121212222212222122112112112121211122111211212122112212222111211211211122111111111111111111111111", "positions_angstrom": [[0.76, 0.581, 6.189], [4.452, 4.374, 8.355], [8.65, 3.185, 7.078], [3.249, 2.046, 11.28], [0.096, 5.724, 9.928], [4.683, 7.5, 6.888], [5.706, 1.906, 6.281], [0.191, 9.733, 6.896], [2.17, 0.05, 5.536], [8.631, 1.666, 6.489], [7.089, 7.22, 11.057], [3.348, 5.808, 10.06], [9.533, 9.768, 8.038], [8.464, 1.58, 16.139], [4.379, 6.017, 6.275], [0.734, 5.017, 11.192], [1.183, 1.844, 7.114], [-0.007, 9.012, 11.983], [7.977, 8.62, 11.119], [8.727, 2.598, 17.339], [5.341, 3.475, 6.017], [5.404, 9.886, 9.64], [8.25, 5.564, 17.265], [3.704, 10.429, 7.791], [3.813, 7.754, 8.244], [3.13, 8.399, 10.478], [9.707, 7.021, 10.325], [9.352, 4.511, 7.682], [2.787, 3.875, 6.378], [0.481, 3.362, 15.34], [4.206, 8.718, 5.898], [5.3, 0.587, 12.803], [10.033, 9.689, 9.586], [10.219, 3.458, 16.814], [9.646, 2.118, 18.654], [5.495, 7.64, 11.232], [7.197, 1.58, 5.738], [7.449, 6.152, 12.174], [3.341, 4.273, 9.545], [7.251, 2.079, 18.401], [8.646, 0.603, 7.731], [4.621, 9.697, 12.219], [1.56, 3.396, 7.325], [2.054, 3.38, 8.871], [2.807, 7.168, 9.41], [1.708, 1.888, 11.591], [9.561, 8.607, 10.727], [0.481, 8.168, 13.277], [1.998, 7.737, 13.214], [7.62, 7.162, 8.037], [9.89, 1.242, 5.496], [4.726, 0.668, 8.821], [4.659, 8.944, 10.742], [4.093, 1.597, 12.573], [8.622, 8.436, 8.034], [7.833, 1.999, 12.755], [7.118, 6.735, 9.502], [3.801, 1.29, 9.955], [3.698, 3.568, 10.939], [9.582, 4.357, 9.278], [0.354, 4.46, 7.046], [7.326, 2.962, 13.963], [4.675, 0.869, 5.562], [4.265, 4.461, 6.73], [8.305, 9.526, 15.642], [3.661, 10.243, 6.166], [1.274, 6.638, 9.046], [8.454, 5.859, 7.453], [1.971, 3.902, 15.734], [5.608, 1.663, 7.898], [5.173, 3.891, 16.832], [6.298, 7.531, 7.15], [2.08, 3.898, 20.44], [6.283, 0.441, 24.315], [7.272, 7.419, 20.425], [4.845, 0.44, 22.789], [5.846, 0.411, 18.866], [10.1, 3.936, 22.785], [5.957, 9.189, 22.502], [8.728, 3.934, 24.253], [3.431, 5.696, 22.31], [10.095, 0.44, 22.786], [9.526, 5.73, 18.372], [4.843, 7.441, 22.795], [3.429, 9.193, 22.307], [7.43, 9.188, 23.887], [8.69, 2.18, 22.302], [3.172, 5.694, 20.192], [7.433, 5.688, 23.888], [7.434, 2.185, 23.885], [4.584, 3.969, 20.617], [8.754, 0.784, 13.526], [3.472, 7.445, 24.267], [0.668, 3.877, 18.953], [7.097, 9.24, 18.717], [8.683, 5.69, 22.303], [3.224, 9.192, 20.197], [8.414, 9.204, 20.204], [1.031, 7.44, 24.314], [9.854, 3.978, 20.548], [2.18, 5.69, 23.892], [8.336, 2.15, 20.267], [5.966, 2.188, 22.494], [9.813, 0.511, 20.605], [9.919, 7.076, 13.664], [3.188, 2.139, 20.193], [0.717, 2.188, 22.494], [6.289, 3.936, 24.315], [0.589, 0.375, 18.888], [7.25, 0.495, 20.472], [1.659, 5.598, 18.683], [2.182, 2.188, 23.888], [7.29, 3.98, 20.212], [2.041, 7.49, 20.291], [0.71, 5.69, 22.501], [4.549, 7.47, 20.648], [0.708, 9.191, 22.501], [8.392, 5.756, 20.232], [2.178, 9.191, 23.891], [8.724, 7.44, 24.258], [8.254, 6.209, 15.857], [5.797, 7.576, 18.864], [3.473, 0.44, 24.264], [3.438, 2.186, 22.306], [5.712, 3.973, 18.827], [5.958, 5.691, 22.504], [1.037, 3.937, 24.314], [10.094, 7.441, 22.787], [4.849, 3.937, 22.791], [9.877, 9.128, 18.842], [4.644, 2.192, 18.797], [9.852, 7.26, 20.584], [8.68, 9.191, 22.3], [4.571, 5.734, 18.744], [4.548, 0.433, 20.659], [6.284, 7.439, 24.318], [2.024, 0.358, 20.349], [1.883, 9.201, 18.367], [1.031, 0.443, 24.316], [7.094, 5.916, 18.399], [0.614, 7.427, 18.846], [1.719, 2.171, 18.655], [3.477, 3.939, 24.26], [8.723, 0.435, 24.26], [8.802, 2.743, 11.759], [3.828, 4.368, 15.525], [6.162, 2.19, 15.571], [9.642, 0.309, 15.053], [0.415, 1.823, 14.823], [6.007, 8.339, 14.224], [0.437, 0.116, 16.797], [1.586, 9.043, 16.287], [5.692, 0.426, 14.37], [5.835, 0.344, 16.829], [6.626, 1.142, 12.046], [6.415, 9.251, 15.714], [0.453, 9.348, 14.573], [10.313, 4.181, 14.118], [4.102, 5.945, 14.69], [0.264, 3.241, 12.101], [3.995, 7.796, 13.665], [0.864, 7.447, 16.764], [4.551, 9.249, 18.736], [7.854, 3.973, 17.165], [5.883, 7.897, 16.86], [8.584, 5.583, 13.829], [3.205, 8.915, 15.494], [4.483, 3.118, 14.486]]}, "run_times": ["melt and quench of 2 cells with the learned potential PET-MAD, 64 runs (168 atoms): 2,389 to 7,216 s each on 4 vCPUs (AMD EPYC, Intel Xeon).", "r²SCAN relaxation, 128 runs (168 atoms): 129 to 948 s each on 16 vCPUs (AMD EPYC, Intel Xeon).", "HSE06 single point, 4 runs (168 atoms): 418 to 875 s each on 16 vCPUs (AMD EPYC, Intel Xeon)."]}